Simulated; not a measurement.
{"property": "hyperfine couplings of a paramagnetic defect, as ESR and ENDOR would see them", "host": "bixbyite In₂O₃", "formula": "In2O3", "defect": "N on a site of O next to Si on a site of In", "symbol": "N_O–Si_In", "charge": 1, "spin_S": "1/2", "lies_on": "site 2 of In's 2 kinds (6 O at a mean 2.19 Å in the crystal)", "method": "Every coupling is calculated by DFT, and not measured, in the plane-wave PAW program VASP 6.6.1 (a patched build), with the tensors as in Szász, Hornos, Marsman and Gali (Phys. Rev. B 88, 075202). Each is under its method's name: the screened hybrid HSE06; DD-PBE0, an unscreened hybrid with a share of 1/ε∞ = 0.232 of exact exchange (with ε∞ from r²SCAN in our DFT code); the meta-GGA r²SCAN; or the GGA PBEsol. With less exact exchange a trapped carrier tends to spread further. The cell has 160 sites, on r²SCAN's lattice from our DFT code, with the Γ point alone, a cutoff of 400 eV and the PAW files In_d, N, O and Si_GW. The starting structure and the spin came from an earlier search over sites, shapes and spins, in r²SCAN and HSE06 in our DFT code. HSE06 relaxed it at that spin, aiming at forces under 0.05 eV/Å. Each method was then made self-consistent at that one structure and spin, from HSE06's orbitals. The contact term includes VASP's perturbative term for the core's polarisation at N and O, which VASP finds with a GGA's potential in every method. It leaves out the frozen core's polarisation at In and Si. The calculation is scalar-relativistic, with no spin–orbit coupling, and so has no g shift and no orbital term. It has no vibrations either. Nuclear spins, moments and abundances are from EasySpin's table, after Stone (IAEA INDC(NDS)-0658 and 0650).", "lab_check": "For nuclei other than transition-metal guests' own, the method passed its check against 73 measured couplings of 45 centres: HSE06's median error in a coupling's size was 7%, with 65 within 30%. DD-PBE0's was 7%, r²SCAN's 10% and PBEsol's 19%. HSE06's median error in 16 measured quadrupole couplings' sizes was 8%, and 58 of 71 centres had the point group of their source's model. Signs weren't checked, and many of the measured values were read from abstracts or from others' tables. Another 8 measured centres have no finished calculation.", "known_error": "In tests in HSE06 on a few centres, the largest coupling of the atom with the most spin changed by up to 7% in a cell twice as large (5 centres, in SiC, AlN, Si₃N₄ and HfO₂), by up to 3% with a higher cutoff and finer grids (9 centres), and by under 1% when relaxed further (10). In the first two of those tests, weaker couplings changed by up to 11% and 6%. All of those were at the Γ point. For five more centres in smaller cells of InGaZnO₄, In₂O₃ and ZnO, three of them at a mean-value point, the higher cutoff and finer grids changed none by over 4%. In narrower gaps the spin reaches further, and the errors are larger: for Se⁺ in Si, in PBEsol, 512 sites on a mesh changed the nearest Si's coupling by about 20%, and a weaker one by over a factor of two. Each PAW file was tested on a few small radicals or free ions, against all-electron X2C in PySCF in the same functional, with the coupling's operator by our own code. Each isotope below has VASP's error in a for the worst test with s-like spin, and for the worst with pure p or d spin, whose a comes from polarisation alone, where there was such a test. Those errors are percentages of the all-electron HSE06 value, and a positive one lies on the side away from zero. With p or d spin, much of r²SCAN's and PBEsol's difference from HSE06 in a is this error in the core's treatment, so b and the atoms' spins compare the functionals more fairly. The field gradients weren't tested in that way. Quadrupole couplings of B, Zn, Ga, Ge and In may be somewhat off. Searching 61 defects again, with three times the random moves, found a lower state at 7 of their 183 stable charges (4%).", "definitions": "Couplings are for H = S·A·I, with the state's whole spin S, and include the sign of the isotope's magnetic moment. The isotropic part a is the contact term. The axial part b is half of the dipolar principal value of largest size, so an axial tensor has a + 2b along its axis and a − b across it. At g = 2, 28.0 MHz splits a line by 1 mT. Vzz is the electric field gradient's principal value of largest size, and η is |Vxx − Vyy|/|Vzz|. In the methods other than HSE06, b and Vzz are from the principal values whose axes lie nearest to HSE06's. An atom's spin is the net spin, in electrons, of all the space that is nearer to it than to any other atom, so a vacancy's is shared among its neighbours. The parts by angular momentum are those within its PAW sphere, which misses much of a diffuse orbital and can take in some of a neighbour's. Places are in Å from the defect's middle. They and the axes are in the Cartesian frame of the primitive cell below. A small v is a vacancy.", "notes": ["In the search this charge was never the lowest, at any Fermi level in the gap, so it would be seen only out of equilibrium, as after light or irradiation."], "structure_in_HSE06": {"in_words": "One N lies 0.36 Å from a 4-fold site of O, with 3 In at 2.08 to 2.14 Å. One Si lies 0.37 Å from a 6-fold site of In, with 4 O at 1.68 to 1.69 Å. Those two atoms are 2.82 Å apart.", "atoms_as_element_x_y_z_spin": ["N 0.71 0.87 -0.85 0.91", "Si -0.71 -0.87 0.85 0.00", "O -1.67 -1.93 1.74 0.00", "O -1.77 -0.06 -0.18 0.04", "O 0.39 -0.07 1.83 0.02", "O 0.25 -1.92 -0.05 0.01", "In -0.98 1.72 -1.72 -0.01", "In 1.83 1.72 0.74 -0.01", "In 1.89 -0.82 -1.41 0.00", "O -2.10 0.82 2.45 0.00", "O 0.53 2.72 -2.90 0.02", "O 3.36 0.37 -0.14 0.00"]}, "spin_on_all_atoms_by_element": {"HSE06": {"In": -0.02, "N": 0.91, "O": 0.11, "Si": 0.0}, "DD-PBE0": {"In": -0.02, "N": 0.91, "O": 0.11, "Si": 0.0}, "r²SCAN": {"In": -0.02, "N": 0.9, "O": 0.13, "Si": 0.0}, "PBEsol": {"In": -0.01, "N": 0.84, "O": 0.17, "Si": 0.0}}, "isotopes": {"¹⁴N": {"I": "1", "γ/2π_MHz/T": 3.078, "Q_barn": 0.02044, "natural_abundance_percent": 99.632, "tests_on_radicals": {"with s-like spin": {"all_electron_a_in_HSE06_MHz": 127, "VASP's_error_percent": {"HSE06": 2, "r²SCAN": 13, "PBEsol": 5}}, "with pure p spin": {"all_electron_a_in_HSE06_MHz": 26.2, "VASP's_error_percent": {"HSE06": 6, "r²SCAN": 67, "PBEsol": 22}}, "VASP's_error_in_b_in_HSE06_percent": 3}}, "²⁹Si": {"I": "1/2", "γ/2π_MHz/T": -8.465, "natural_abundance_percent": 4.6832, "tests_on_radicals": {"with s-like spin": {"all_electron_a_in_HSE06_MHz": -416, "VASP's_error_percent": {"HSE06": 1, "r²SCAN": -5, "PBEsol": 2}}, "with pure p spin": {"all_electron_a_in_HSE06_MHz": -145, "VASP's_error_percent": {"HSE06": 3, "r²SCAN": -15, "PBEsol": 8}}, "VASP's_error_in_b_in_HSE06_percent": -1}}, "¹¹⁵In": {"I": "9/2", "γ/2π_MHz/T": 9.386, "Q_barn": 0.77, "natural_abundance_percent": 95.71, "tests_on_radicals": {"with s-like spin": {"all_electron_a_in_HSE06_MHz": 3007, "VASP's_error_percent": {"HSE06": -3, "r²SCAN": 0, "PBEsol": 1}}, "with pure p spin": {"all_electron_a_in_HSE06_MHz": -489, "VASP's_error_percent": {"HSE06": -3, "r²SCAN": 2, "PBEsol": -2}}, "VASP's_error_in_b_in_HSE06_percent": 0}}, "¹⁷O": {"I": "5/2", "γ/2π_MHz/T": -5.774, "Q_barn": -0.0256, "natural_abundance_percent": 0.038, "tests_on_radicals": {"with s-like spin": {"all_electron_a_in_HSE06_MHz": -275, "VASP's_error_percent": {"HSE06": 3, "r²SCAN": 15, "PBEsol": 6}}, "with pure p spin": {"all_electron_a_in_HSE06_MHz": -58.8, "VASP's_error_percent": {"HSE06": 5, "r²SCAN": 69, "PBEsol": 19}}, "VASP's_error_in_b_in_HSE06_percent": 2}}}, "about_the_shells": "No symmetry was imposed on the runs. The approximate point group has those of the crystal's operations that keep the nearby atoms within 0.07 Å (0.2 Å in a flexible network, if its bonds match), and the main spins and their couplings within 15%, in HSE06 or on a mesh if one was run. Spins and tensors are averaged over it, since the supercell and its k-point often have less symmetry than the defect. Where they split like nuclei by more than that, the group found is too low. A shell is the nuclei of one element that lie about as far from the defect's middle and whose principal values match within about 5% of the largest, by symmetry or by chance. Its values are their mean, and its place, neighbours and axis are those of one of them. Only the defect's own atoms, those with the most spin and the most strongly coupled are given, and none that lies nearly as close to the defect's image in the next cell. The values are for one frozen structure, whose spin can be gathered on fewer atoms than ESR finds. A real centre that hops or tunnels between like distortions shows their average, and one on another of the host's sites may differ.", "approximate_point_group": "C1", "shells": [{"nucleus": "¹⁴N", "count": 1, "role": "the defect's own and the one with the most spin in HSE06", "place_Å": "0.71 0.87 -0.85", "neighbours": "3 In at 2.08 to 2.14 Å", "spin_on_each_atom": {"HSE06": 0.91, "DD-PBE0": 0.908, "r²SCAN": 0.898, "PBEsol": 0.841}, "spin_in_its_sphere_in_HSE06": {"s": 0.022, "p": 0.579}, "isotropic_a_MHz": {"HSE06": 30.5, "DD-PBE0": 29.8, "r²SCAN": 58.7, "PBEsol": 24.6}, "core's_part_of_a_in_HSE06_MHz": -42.3, "axial_b_MHz": {"HSE06": 40.3, "DD-PBE0": 40.3, "r²SCAN": 40.4, "PBEsol": 37.0}, "principal_values_in_HSE06_MHz": [111, -10.0, -9.62], "axis_of_b_in_HSE06": "-0.57 -0.52 0.64", "quadrupole_coupling_eQVzz/h_MHz": {"HSE06": 4.35, "DD-PBE0": 4.35, "r²SCAN": 4.25, "PBEsol": 3.8}, "η_in_HSE06": 0.02}, {"nucleus": "²⁹Si", "count": 1, "role": "the defect's own", "place_Å": "-0.71 -0.87 0.85", "from_the_nearest_atom_with_the_most_spin_Å": 2.82, "neighbours": "4 O at 1.68 to 1.69 Å", "spin_on_each_atom": {"HSE06": -0.001, "DD-PBE0": -0.001, "r²SCAN": -0.003, "PBEsol": -0.001}, "spin_in_its_sphere_in_HSE06": {"s": -0.001, "p": -0.002, "d": -0.001}, "isotropic_a_MHz": {"HSE06": 7.02, "DD-PBE0": 7.03, "r²SCAN": 6.76, "PBEsol": 6.41}, "axial_b_MHz": {"HSE06": -0.32, "DD-PBE0": -0.32, "r²SCAN": -0.27, "PBEsol": -0.41}, "principal_values_in_HSE06_MHz": [7.39, 7.29, 6.37], "axis_of_b_in_HSE06": "-0.55 -0.54 0.64"}, {"nucleus": "¹¹⁵In", "count": 1, "place_Å": "1.83 1.72 0.74", "from_the_nearest_atom_with_the_most_spin_Å": 2.12, "neighbours": "1 N at 2.12 Å and 4 O at 2.17 to 2.22 Å", "spin_on_each_atom": {"HSE06": -0.005, "DD-PBE0": -0.005, "r²SCAN": -0.006, "PBEsol": -0.004}, "spin_in_its_sphere_in_HSE06": {"s": -0.01, "p": -0.006, "d": 0.003}, "isotropic_a_MHz": {"HSE06": -260, "DD-PBE0": -255, "r²SCAN": -266, "PBEsol": -263}, "axial_b_MHz": {"HSE06": -3.58, "DD-PBE0": -3.48, "r²SCAN": -3.97, "PBEsol": -2.35}, "principal_values_in_HSE06_MHz": [-267, -259, -253], "quadrupole_coupling_eQVzz/h_MHz": {"HSE06": 305, "DD-PBE0": 305, "r²SCAN": 290, "PBEsol": 289}, "η_in_HSE06": 0.98}, {"nucleus": "¹¹⁵In", "count": 1, "place_Å": "-0.98 1.72 -1.72", "from_the_nearest_atom_with_the_most_spin_Å": 2.08, "neighbours": "1 N at 2.08 Å and 5 O at 2.16 to 2.48 Å", "spin_on_each_atom": {"HSE06": -0.009, "DD-PBE0": -0.009, "r²SCAN": -0.01, "PBEsol": -0.008}, "spin_in_its_sphere_in_HSE06": {"s": -0.01, "p": -0.008, "d": 0.002}, "isotropic_a_MHz": {"HSE06": -260, "DD-PBE0": -255, "r²SCAN": -265, "PBEsol": -263}, "axial_b_MHz": {"HSE06": -3.13, "DD-PBE0": -3.04, "r²SCAN": -3.68, "PBEsol": -1.73}, "principal_values_in_HSE06_MHz": [-266, -258, -255], "axis_of_b_in_HSE06": "0.74 -0.48 0.47", "quadrupole_coupling_eQVzz/h_MHz": {"HSE06": -285, "DD-PBE0": -285, "r²SCAN": -273, "PBEsol": -270}, "η_in_HSE06": 0.35}, {"nucleus": "¹¹⁵In", "count": 1, "place_Å": "1.89 -0.82 -1.41", "from_the_nearest_atom_with_the_most_spin_Å": 2.14, "neighbours": "5 O at 2.13 to 2.40 Å and 1 N at 2.14 Å", "spin_on_each_atom": {"HSE06": -0.004, "DD-PBE0": -0.004, "r²SCAN": -0.005, "PBEsol": -0.003}, "spin_in_its_sphere_in_HSE06": {"s": -0.008, "p": -0.006, "d": 0.003}, "isotropic_a_MHz": {"HSE06": -206, "DD-PBE0": -203, "r²SCAN": -210, "PBEsol": -197}, "axial_b_MHz": {"HSE06": -4.23, "DD-PBE0": -4.15, "r²SCAN": -4.73, "PBEsol": -3.2}, "principal_values_in_HSE06_MHz": [-215, -205, -199], "axis_of_b_in_HSE06": "0.77 -0.55 -0.32", "quadrupole_coupling_eQVzz/h_MHz": {"HSE06": -168, "DD-PBE0": -167, "r²SCAN": -161, "PBEsol": -157}, "η_in_HSE06": 0.51}, {"nucleus": "¹⁷O", "count": 1, "place_Å": "-1.77 -0.06 -0.18", "from_the_nearest_atom_with_the_most_spin_Å": 2.74, "neighbours": "1 Si at 1.68 Å and 2 In at 2.47 to 2.48 Å", "spin_on_each_atom": {"HSE06": 0.036, "DD-PBE0": 0.037, "r²SCAN": 0.041, "PBEsol": 0.054}, "spin_in_its_sphere_in_HSE06": {"s": 0.001, "p": 0.031}, "isotropic_a_MHz": {"HSE06": -9.01, "DD-PBE0": -8.79, "r²SCAN": -10.3, "PBEsol": -6.49}, "core's_part_of_a_in_HSE06_MHz": 5.32, "axial_b_MHz": {"HSE06": -6.74, "DD-PBE0": -6.81, "r²SCAN": -7.5, "PBEsol": -9.01}, "principal_values_in_HSE06_MHz": [-22.5, -2.47, -2.08], "axis_of_b_in_HSE06": "0.89 0.38 -0.24", "quadrupole_coupling_eQVzz/h_MHz": {"HSE06": -4.67, "DD-PBE0": -4.65, "r²SCAN": -4.49, "PBEsol": -4.17}, "η_in_HSE06": 0.34}, {"nucleus": "¹⁷O", "count": 1, "place_Å": "0.53 2.72 -2.90", "from_the_nearest_atom_with_the_most_spin_Å": 2.77, "neighbours": "4 In at 2.16 to 2.18 Å", "spin_on_each_atom": {"HSE06": 0.024, "DD-PBE0": 0.025, "r²SCAN": 0.028, "PBEsol": 0.037}, "spin_in_its_sphere_in_HSE06": {"s": 0.001, "p": 0.02}, "isotropic_a_MHz": {"HSE06": -8.87, "DD-PBE0": -8.79, "r²SCAN": -9.85, "PBEsol": -6.47}, "core's_part_of_a_in_HSE06_MHz": 3.37, "axial_b_MHz": {"HSE06": -4.58, "DD-PBE0": -4.63, "r²SCAN": -5.36, "PBEsol": -6.36}, "principal_values_in_HSE06_MHz": [-18.0, -4.57, -4.02], "axis_of_b_in_HSE06": "0.22 -0.67 0.70", "quadrupole_coupling_eQVzz/h_MHz": {"HSE06": 1.13, "DD-PBE0": 1.12, "r²SCAN": 1.04, "PBEsol": 0.78}, "η_in_HSE06": 0.3}, {"nucleus": "¹⁷O", "count": 1, "place_Å": "0.39 -0.07 1.83", "from_the_nearest_atom_with_the_most_spin_Å": 2.86, "neighbours": "1 Si at 1.68 Å and 2 In at 2.44 to 2.45 Å", "spin_on_each_atom": {"HSE06": 0.024, "DD-PBE0": 0.024, "r²SCAN": 0.026, "PBEsol": 0.033}, "spin_in_its_sphere_in_HSE06": {"s": 0.001, "p": 0.02}, "isotropic_a_MHz": {"HSE06": -5.44, "DD-PBE0": -5.3, "r²SCAN": -6.14, "PBEsol": -3.6}, "core's_part_of_a_in_HSE06_MHz": 3.38, "axial_b_MHz": {"HSE06": -4.44, "DD-PBE0": -4.48, "r²SCAN": -4.9, "PBEsol": -5.55}, "principal_values_in_HSE06_MHz": [-14.3, -1.11, -0.88], "axis_of_b_in_HSE06": "-0.18 -0.35 0.92", "quadrupole_coupling_eQVzz/h_MHz": {"HSE06": -4.62, "DD-PBE0": -4.61, "r²SCAN": -4.46, "PBEsol": -4.19}, "η_in_HSE06": 0.53}], "agreement_between_methods": {"about": "Each is against HSE06. The overlap is 1 − Σ|s − s′|/Σ(|s| + |s′|) over all atoms, and is 1 where their spins are the same. The counts and the mean are over the shells above that have a principal value of 5 MHz or more in HSE06, and the mean is of the changes' sizes, in the principal value whose axis lies nearest to that of HSE06's largest. DD-PBE0 has nearly HSE06's share of exact exchange in this host, so their agreement is little test.", "DD-PBE0": {"overlap_of_the_atoms'_spins": 1.0, "shells_with_the_same_sign_of_a": "8 of 8", "same_strongest_shell": true, "mean_change_in_the_largest_principal_value_percent": 1}, "r²SCAN": {"overlap_of_the_atoms'_spins": 0.98, "shells_with_the_same_sign_of_a": "8 of 8", "same_strongest_shell": true, "mean_change_in_the_largest_principal_value_percent": 9}, "PBEsol": {"overlap_of_the_atoms'_spins": 0.93, "shells_with_the_same_sign_of_a": "8 of 8", "same_strongest_shell": true, "mean_change_in_the_largest_principal_value_percent": 5}}, "host_crystal": {"space_group": "Ia-3", "primitive_cell_Å": ["5.0785 5.0785 5.0785", "5.0785 -5.0785 -5.0785", "-5.0785 5.0785 -5.0785"], "supercell_matrix": [[-1, 1, 0], [-1, -1, -2], [-1, -2, -1]], "nearest_image_Å": 14.4}, "run_times": ["a rough start in PBEsol or PBEsol+U, an HSE06 relaxation, and the couplings in HSE06 and then in the three other methods, in VASP (160 atoms): 6,310 s on 32 vCPUs (AMD EPYC)."]}